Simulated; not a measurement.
{"formula": "MgAuBi", "space_group": "F-43m", "property": "orbital make-up of the electronic states", "method": {"name": "r²SCAN+rVV10, with Löwdin's projections of the states", "program": "our DFT code", "known_error": "In our tests on 61 crystals, our DFT code and VASP agreed within 0.05 eV on a centre and 1 point on a share nine times in ten, but another choice of orbitals often changes a share by 10 to 60% of itself, and typically moves a centre by 0.1 eV, or by 0.3 for an early metal's d and 0.7 for a metal's p."}, "notes": ["Our DFT code projects the states on free atoms' orbitals, made orthogonal by Löwdin's method, and our own script averages over energy, so counts and shares are approximate.", "A shell's centre is the mean energy of the middle 80% of its filled states, over all its element's atoms, and its marks are the means around their 10% and 90% points. Its count includes its share of the bonds, so a formally empty shell has one too.", "Energies are from the Fermi level, and states are counted down to −12 eV, or −17 for Bi 6s and Bi 6p. A shell may have gaps between its marks, so its centre is a mean and needn't be a level. Weight in a distant band can pull a mark far out, and the centre too.", "Densities of states are of both spins, and are converged to about 5%, except beside narrow peaks and in dips. Those at the Fermi level are averaged over about 0.1 eV, so beside a steep edge they take in its tail.", "These states are calculated without spin–orbit coupling, which would split Au 5d and Bi 6p."], "caution": "Some of these results are doubtful; see the notes after them.", "values": {"filled_shells": {"Au 5d": {"electrons_per_atom": 9.6, "centre_eV": -5.73, "lower_mark_eV": -6.4, "upper_mark_eV": -4.6}, "Bi 6s": {"electrons_per_atom": 1.9, "centre_eV": -11.73, "lower_mark_eV": -12.6, "upper_mark_eV": -5.6}, "Bi 6p": {"electrons_per_atom": 4.1, "centre_eV": -3.67, "lower_mark_eV": -6.8, "upper_mark_eV": -1.1}}, "states_at_the_fermi_level_per_eV_per_atom": 0.19, "mean_states_per_eV_per_atom_in_ranges_from_the_fermi_level": {"−1.5 to 0 eV": 0.22, "−0.3 to 0 eV": 0.16, "0 to 0.3 eV": 0.22, "0 to 1.5 eV": 0.41}, "shares_at_the_fermi_level_percent": {"Bi 6p": 37, "Au 5d": 9, "Bi 6s": 5, "the rest": 49}, "states_at_the_fermi_level_per_eV_per_atom_of_its_element": {"Au 5d": 0.053, "Bi 6s": 0.028, "Bi 6p": 0.21}}, "structure": {"cell": {"a": 6.615}, "sites": [["Mg", "4a", 0, 0, 0], ["Au", "4c", 0.25, 0.25, 0.25], ["Bi", "4b", 0.5, 0.5, 0.5]], "relaxed_in": "r²SCAN+rVV10", "starting_structure": "a calculated one from the Alexandria database"}, "ground_state": {"method": "r²SCAN+rVV10", "program": "our DFT code", "energy_above_hull_meV_per_atom": 62, "magnetic_order": "none"}, "notes_on_the_results": {"notes": ["Within 1.5 eV of the Fermi level the density of states, per eV and atom and averaged over about 0.1 eV, is highest (0.75) at +0.90 eV. It stays above half of that from +0.58 to +1.23 eV. Within 1.5 eV of the Fermi level it is lowest (0.13) at −0.40 eV.", "The rest of the states lies in shells that aren't named, such as most elements' outer s, or in no orbital, as between the atoms. At the Fermi level it is so large that the named shells are a poor description. Most metals' empty p shells aren't projected on, so their neighbours' counts and shares take in part of that weight.", "The remaining notes are on the crystal's structure and ground state.", "Spin–orbit coupling takes the ground state's density of states at the Fermi level from 0.19 to 0.14 per eV per atom."]}, "run_times": {"this_property": ["Our DFT code, r²SCAN+rVV10 single point with density of states (3 atoms, 9×9×9 k-mesh, 17×17×17 k-mesh for the density of states): 9 s on 4 vCPUs (AMD EPYC)."]}}